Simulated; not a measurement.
{"formula": "PbZrO3", "space_group": "R-3", "property": "refractive index and optical absorption", "method": {"name": "r²SCAN with spin–orbit coupling, by independent particles, with the shift that would give HSE06's gap without the coupling, and without excitons, local fields or phonons", "program": "dft", "known_error": "In our tests it missed 15 measured gaps of compounds of Tl, Pb or Bi by 0.4 eV on average, mostly too low, and eight refractive indices were 4% too high."}, "notes": ["Each transition is smeared by 0.1 eV, which limits how well an onset is placed.", "Local fields would lower the index and the absorption most for light polarised perpendicular to its layers. In our tests on four layered semiconductors, that index less the one within the layers was 0.2 to 0.6 too high, so a large birefringence may be half the real one, and a small one many times too small or of the wrong sign.", "The remaining notes are on the crystal's structure and ground state.", "The gap in r²SCAN+rVV10 is typically 20 to 30% too narrow, by our tests.", "With spin–orbit coupling a gap in r²SCAN+rVV10 is usually too narrow, so it needn't be nearer the real one than the gap without."], "caution": "The crystal's structure or ground state is in some doubt; see the notes after the results.", "structure": {"cell": {"a": 5.561, "c": 18.403}, "sites": [["Pb", "6c", 0, 0, 0.1203], ["Zr", "6c", 0, 0, 0.3367], ["O", "18f", 0.0042, 0.3652, 0.939]], "relaxed_in": "r²SCAN+rVV10", "starting_structure": "a calculated one from the Alexandria database"}, "values": {"refractive_index_at_long_wavelengths": 2.18, "electronic_permittivity": 4.77, "refractive_index_at_589_nm": 2.27, "refractive_index_at_589_nm_by_polarisation": {"across c": 2.3, "along c": 2.2}, "birefringence_at_long_wavelengths": 0.095, "birefringence_at_589_nm": 0.102, "abbe_number": 19, "onset_of_direct_absorption_at_1_per_μm_eV": 4.04, "onset_above_band_gap_eV": 0.42, "onset_of_direct_absorption_at_10_per_μm_eV": 4.29, "direct_absorption_at_589_nm_per_μm": 0, "efficiency_of_an_ideal_solar_cell_0.5_μm_thick_by_direct_absorption_percent": 0.0}, "measured": ["Measured on PbZrO3 (Pbam): electronic permittivity 4.8.", "Measured on PbZrO3 (Pbam): refractive index 2.18 (at 589 nm, middle principal value).", "Measured on PbZrO3 (Pbam): refractive index 2.16 (at 589 nm, least principal value).", "Measured on PbZrO3 (Pbam): refractive index 2.2 (at 589 nm, greatest principal value)."], "ground_state": {"method": "r²SCAN+rVV10", "program": "dft", "energy_above_hull_meV_per_atom": 89, "magnetic_order": "none"}, "notes_on_the_results": {"notes": ["Every transition is moved up by 0.68 eV, which without the coupling would make the least direct gap 4.64 eV, as in HSE06. The coupling narrows r²SCAN's least direct gap by 0.60 eV, to 3.35 eV, which the shift makes 4.04 eV. It narrows r²SCAN's band gap by 0.24 eV, and the same change turns the 3.87 eV in HSE06 into 3.62 eV.", "Some polarisation reaches 1 per μm at 4.04 eV, and at 4.17 eV all of them do, a spread of 0.13 eV. By axis, it is first reached at 4.04 eV across c and 4.17 eV along c.", "Up to 11 eV, the mean ε₂, smoothed, has peaks of 4.9 at 5.0 eV, 6.0 at 5.9 eV and 7.1 at 7.0 eV.", "Without the coupling, by the same functional and shift, absorption would reach 1 per μm at 4.64 eV, which is 0.77 eV above its band gap of 3.87 eV; the index at 589 nm would be 2.24; the Abbe number would be 21.7; a film's efficiency would be 0.0%.", "The remaining notes are on the crystal's structure and ground state.", "Another structure of this formula, a measured one (COD 2003071) in space group Pbam, lies 63 meV per atom below the crystal."]}, "run_times": {"this_property": ["r²SCAN single point, 2 runs (10 atoms): 7 s (4×4×4 k-mesh) and 10 s (245 k-points) on 4 vCPUs (AMD EPYC).", "r²SCAN single point with band energies, 3 runs (10 atoms, 4×4×4 k-mesh): from 10 s (bands at 62 k-points) to 15 s (bands at 69 k-points) on 4 vCPUs (AMD EPYC), summing to 36 s.", "HSE06 single point with band energies (10 atoms, 36 k-points, bands at 5 k-points): 14 s on 16 vCPUs (AMD EPYC).", "r²SCAN+SOC single point with band energies (10 atoms, 4×4×4 k-mesh, with a search for the band edges over many further k-points): 9 s on 16 vCPUs (AMD EPYC).", "r²SCAN+SOC single point with independent-particle optics (10 atoms, 81 k-points, 5,184-point k-mesh for the optics, 88 empty bands): 17 min on 32 vCPUs (AMD EPYC).", "r²SCAN single point with independent-particle optics (10 atoms, 81 k-points, 5,184-point k-mesh for the optics, 44 empty bands): 2.1 min on 16 vCPUs (AMD EPYC).", "r²SCAN single point with independent-particle optics (10 atoms, 100 k-points, 44 empty bands): 7.0 min on 4 vCPUs (AMD EPYC).", "Together these used 10 vCPU-hours."]}}